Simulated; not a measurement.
{"formula": "TiNbN2", "space_group": "P4/mmm", "property": "vacancy", "of": {"defect": "Ti vacancy", "charge": 0}, "method": {"name": "r²SCAN supercell, relaxed in a fixed cell", "program": "dft", "known_error": "In 25 pure metals the vacancy's energy was 0.3 eV from the measured one on average and up to 1.1 eV off; no alloy or metallic compound was checked, and of magnetic compounds only two oxides, whose O vacancies were 0.3 and 0.9 eV too high."}, "notes": ["It is in a supercell of 72 atoms that repeats every 9.7 Å.", "In the compound the chemical potential of Ti is at most its element's, and wherever it is lower, the vacancy costs less by as much."], "caution": "The crystal's structure or ground state is in some doubt; see the notes after the results.", "values": {"formation_energy_with_its_atom_put_in_its_element_eV": 1.9, "the_same_with_no_atom_moved_eV": 2.67, "element_as": "ω-Ti (space group P6/mmm, lower in r²SCAN than its usual form)", "change_of_net_moment_muB": 0.0}, "structure": {"cell": {"a": 3.066, "c": 4.324}, "sites": [["Ti", "1a", 0, 0, 0], ["Nb", "1d", 0.5, 0.5, 0.5], ["N", "1b", 0, 0, 0.5], ["N", "1c", 0.5, 0.5, 0]], "relaxed_in": "r²SCAN", "starting_structure": "an ordered model of a disordered alloy, made by putting other elements into a structure from the Materials Project or the Crystallography Open Database and relaxing it with the learned potential PET-OMat"}, "ground_state": {"method": "r²SCAN", "program": "dft", "energy_above_hull_meV_per_atom": 119, "magnetic_order": "none"}, "notes_on_the_results": {"notes": ["Relaxing moves the nearest atoms: 6 N by 0.06 Å outwards on average.", "The vacancy is set against the supercell relaxed without it, which lies 0.05 eV under the undistorted crystal. A learned potential (PET-OMat) finds the crystal itself ready to distort, as DFT does, so DFT started from the undistorted crystal. Other minima weren't looked for, and one may be lower.", "The remaining notes are on the crystal's structure and ground state.", "Another structure of this formula, one from the Materials Project in space group R-3m, lies 20 meV per atom below the crystal."]}, "run_times": {"this_property": ["The learned potential PET-OMat, relaxations of a supercell with a vacancy (71 atoms, 1 defect position): 21 s on 16 vCPUs (AMD EPYC).", "r²SCAN relaxation in a fixed cell, 2 runs (3×3×3 k-mesh): 53 s (72 atoms, 8 steps) and 70 s (71 atoms, 10 steps) on 16 vCPUs (AMD EPYC).", "r²SCAN single point, 4 runs: from 3 s (71 atoms, 3×3×3 k-mesh) to 7 s (71 atoms, 6×6×6 k-mesh) on one H100 GPU, summing to 21 s.", "r²SCAN single point, 3 runs: from 9 s (4 atoms, 486 k-points) to 2.0 min (71 atoms, 3×3×3 k-mesh, spin-polarised) on 4 vCPUs, summing to 2.6 min.", "Together these used 49 vCPU-minutes and 21 s of an H100.", "Its runs, timed or not, include those on the perfect crystal, but not any shared ones behind its element's energy."]}}